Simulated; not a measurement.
{"formula": "Ni3IrGa", "space_group": "P2_1/c", "property": "plasma frequency and Fermi velocity", "method": {"name": "r²SCAN", "program": "The DFT code and BoltzTraP2 26.3.1", "known_error": "In our tests on 28 metals, its plasma frequencies missed the measured ones by 13% in the median and were mostly too high, most of all in the magnets Fe and FeSn, at 1.7 and 2.6 times the measured."}, "notes": ["BoltzTraP2 interpolated the bands from 4888 irreducible k-points. The sums over the Fermi surface are at 300 K, without spin–orbit coupling. The plasma frequency is Drude's, unscreened. All electrons are taken to have one mean free path λ, which isn't calculated. Correlations that make electrons heavier are left out.", "These are the figures of the magnetic order that is given, and can change much with that order.", "The remaining notes are on the crystal's structure and ground state.", "r²SCAN can give a metal moments that are too large, or that the real one lacks, and can choose the wrong order."], "values": {"plasma_frequency_eV": 3.19, "rms_fermi_velocity_1e5_m_per_s": 2.43, "resistivity_times_mean_free_path_1e-16_ohm_m2": 14.1, "lowest_plasma_frequency_eV": 2.87, "highest_plasma_frequency_eV": 3.54, "resistivity_times_mean_free_path_along_best_axis_1e-16_ohm_m2": 12.4, "resistivity_times_mean_free_path_along_worst_axis_1e-16_ohm_m2": 17.7, "spin_polarisation_of_current_percent": 50}, "structure": {"cell": {"a": 6.268, "b": 5.13, "c": 8.516, "beta": 119.22}, "sites": [["Ni", "4e", -0.0011, 0.1236, 0.2497], ["Ni", "4e", 0.1976, 0.6188, 0.0444], ["Ni", "4e", 0.3978, 0.1307, 0.851], ["Ir", "4e", 0.1987, 0.1254, 0.0487], ["Ga", "4e", 0.3883, 0.6384, 0.8417]], "relaxed_in": "r²SCAN", "starting_structure": "a calculated one from the Alexandria database"}, "ground_state": {"method": "r²SCAN", "program": "dft", "energy_above_hull_meV_per_atom": 56, "magnetic_order": "ferromagnetic"}, "notes_on_the_results": {"notes": ["The plasma frequency is 3.54 eV at 6° from a, 3.13 along b and 2.87 at 6° from the normal to the ab plane, with a root mean square of 3.19.", "The resistivity times λ is 12.4 × 10⁻¹⁶ Ω m² at 11° from a, 13.1 along b and 17.7 at 11° from the normal to the ab plane, with a harmonic mean of 14.1.", "The mean plasma frequency is 2.76 eV for the majority spin and 1.60 eV for the minority spin, which add in squares. In these sums the two spins have 0.28 and 0.50 states per eV and atom, with root-mean-square velocities of 3.50 and 1.53 × 10⁵ m/s. With one relaxation time, the current's spin polarisation is 50%, in favour of the majority spin."]}, "run_times": {"this_property": ["r²SCAN single point with band energies, 39 runs (20 atoms, 360 k-points, spin-polarised): from 58 s to 3.6 min (both of those: bands at 257 k-points) on 16 vCPUs, summing to 88 min.", "BoltzTraP2, band interpolation and Boltzmann transport, 4 runs (20 atoms): from 6 s (27 bands, 93 irreducible k-points) to 23 s (28 bands, 1,793 irreducible k-points) on 4 vCPUs (AMD EPYC), summing to 41 s.", "BoltzTraP2, band interpolation and Boltzmann transport (20 atoms, 28 bands, 4,888 irreducible k-points): 72 s on 32 vCPUs (AMD EPYC).", "Together these used 24 vCPU-hours."]}}